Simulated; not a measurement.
{"formula": "Sr3Ir2Sb4", "space_group": "C2/m", "property": "Mössbauer parameters", "of": {"nucleus": "121Sb"}, "method": {"name": "r²SCAN+rVV10", "program": "dft", "known_error": "In our tests its isomer shifts missed 16 measured ones by 0.5 mm/s on average, and its quadrupole couplings missed 83 measured ones of various elements, three of them Sb's, by 10% in the median."}, "notes": ["The parameters are for atoms at rest. Velocities are for the γ ray of 37.13 keV. The coupling is eQVzz, for the ground level's tabulated quadrupole moment Q of −543 mb (Stone, IAEA, INDC(NDS)-0833, 2021). A site's number counts its element's sites in the structure's order.", "The isomer shift is against InSb, from the density at the nucleus by a straight line that is fitted to the measured shifts of 16 sites. In our tests that line put InSb itself at +0.47 mm/s, and not at zero. How well it ranks similar crystals hasn't been tested.", "Spin–orbit coupling is left out, which can move the gradients at and beside Ir and Sb. In our tests it moved some heavy elements' by next to nothing, and Bi's in Bi₂Se₃ by over half."], "values": {"sites": {"Sb1": {"isomer_shift_mm_per_s": 1.06, "quadrupole_coupling_mm_per_s": -6.86, "Vzz_1e21_V_per_m2": 15.7, "asymmetry": 0.36, "Vzz_axis": "at 74° to its shortest bond (to Ir)"}, "Sb2": {"isomer_shift_mm_per_s": -0.44, "quadrupole_coupling_mm_per_s": 13.4, "Vzz_1e21_V_per_m2": -30.6, "asymmetry": 0.49, "Vzz_axis": "at 65° to its shortest bond (to Ir)"}}, "mean_isomer_shift_mm_per_s": 0.31}, "structure": {"cell": {"a": 12.063, "b": 4.626, "c": 9.133, "beta": 108.08}, "sites": [["Sr", "2a", 0, 0, 0], ["Sr", "4i", 0.3813, 0, 0.3037], ["Ir", "4i", 0.299, 0, 0.6142], ["Sb", "4i", 0.1006, 0, 0.3907], ["Sb", "4i", 0.2943, 0, 0.904]], "relaxed_in": "r²SCAN+rVV10", "starting_structure": "a calculated one from the Alexandria database"}, "ground_state": {"method": "r²SCAN+rVV10", "program": "dft", "energy_above_hull_meV_per_atom": 118, "magnetic_order": "none"}, "notes_on_the_results": {"notes": ["By Löwdin's projections, Sb1's valence shell holds 1.51 s and 3.47 p electrons, of which the p orbital along the axis of Vzz holds 1.09 electrons, and the two across it 1.19 each on average; Sb2's valence shell holds 1.56 s and 3.51 p electrons, of which the p orbital along the axis of Vzz holds 1.38 electrons, and the two across it 1.07 each on average. These counts move charge from anions to cations, so they compare only between sites with like neighbours, and to about 0.03 electron. In our tests such counts followed large changes of a gradient, but not always those of about 10%. In a few test crystals an s electron was worth about −19 mm/s of shift, and a p electron +1."]}, "run_times": {"this_property": ["r²SCAN+rVV10 single point with electric field gradients, 2 runs (9 atoms): 24 s (1,728 k-points) and 28 s (810 k-points) on 16 vCPUs.", "r²SCAN+rVV10 single point (9 atoms, 450 k-points): 32 s on 16 vCPUs (Intel Xeon).", "Together these used 22 vCPU-minutes."]}}